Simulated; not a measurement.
{"formula": "Ba3Al2Se6", "space_group": "C2/c", "property": "refractive index and optical absorption", "method": {"name": "r²SCAN+rVV10 by independent particles, moved to HSE06's gap, without excitons, local fields, phonons or spin–orbit coupling", "program": "dft", "known_error": "In our tests on 54 crystals with direct gaps over 1.2 eV, it missed the refractive index measured below the gap by 3% on average, while Abbe numbers were about a quarter too high, and absorption near the edge was often only half the measured."}, "notes": ["The onsets share the error of HSE06's gap. In our tests on 150 semiconductors to which it gave 1 to 4 eV, HSE06 missed the measured gap by 0.3 eV on average, and was up to about 1 eV too narrow in ionic ones.", "Coordinates of k are in the reciprocal axes of the conventional cell.", "The remaining notes are on the crystal's structure and ground state.", "The gap in r²SCAN+rVV10 is typically 20 to 30% too narrow, by our tests."], "caution": "Some of these results are doubtful; see the notes after them.", "structure": {"cell": {"a": 9.422, "b": 14.949, "c": 9.388, "beta": 91.79}, "sites": [["Ba", "4e", 0, 0.0354, 0.25], ["Ba", "8f", 0.0956, 0.3616, 0.0123], ["Al", "8f", 0.1837, 0.1639, 0.5652], ["Se", "8f", 0.0628, 0.1418, 0.9575], ["Se", "8f", 0.1805, 0.4533, 0.3335], ["Se", "8f", 0.2243, 0.3083, 0.6718]], "relaxed_in": "r²SCAN+rVV10", "starting_structure": "a guess, made by putting other elements into another crystal's structure, and relaxing or resizing it with learned potentials"}, "values": {"refractive_index_at_long_wavelengths": 2.26, "electronic_permittivity": 5.12, "refractive_index_at_589_nm": 2.37, "refractive_index_at_589_nm_by_polarisation": {"nearly perpendicular to the ab plane": 2.34, "along b": 2.36, "at 7° from a": 2.41}, "birefringence_at_long_wavelengths": 0.06, "birefringence_at_589_nm": 0.069, "abbe_number": 16, "onset_of_direct_absorption_at_1_per_μm_eV": 3.77, "onset_above_band_gap_eV": 0.29, "onset_of_direct_absorption_at_10_per_μm_eV": 4.09, "direct_absorption_at_589_nm_per_μm": 0, "efficiency_of_an_ideal_solar_cell_0.5_μm_thick_by_direct_absorption_percent": 0.5}, "ground_state": {"method": "r²SCAN+rVV10", "program": "dft", "energy_above_hull_meV_per_atom": 7, "magnetic_order": "none"}, "notes_on_the_results": {"notes": ["Every transition is moved up by 0.51 eV, which makes the least direct gap 3.51 eV, as in HSE06. The band gap in HSE06 is 3.49 eV, and without phonons nothing is absorbed between the two.", "The transition across r²SCAN+rVV10's least direct gap, at a point near k = (0, 0.18, 0), is weak: its Kane energy 2|p|²/m is 0.13 eV, as a mean over polarisations. The first transition at that point whose mean Kane energy is 1 eV or more lies 0.36 eV higher.", "Some polarisation reaches 1 per μm at 3.68 eV, and at 3.87 eV all of them do, a spread of 0.19 eV. The first polarisation lies at 19° from a and the last along b, 90° apart.", "Up to 11 eV, the mean ε₂, smoothed by 0.1 eV, has a peak of 9.0 at 5.9 eV.", "Spin–orbit coupling, which is left out, narrows the band gap by 0.05 eV, and may move the onsets by as much."]}, "run_times": {"this_property": ["HSE06 single point with band energies (22 atoms, 3×3×3 k-mesh, bands at 9 k-points): 48 s on 32 vCPUs (AMD EPYC).", "r²SCAN+rVV10 single point with independent-particle optics (22 atoms, 30 k-points, 278 bands, k·p interpolation between the k-points): 72 s on 16 vCPUs (AMD EPYC).", "r²SCAN+rVV10 single point with independent-particle optics (22 atoms, 30 k-points, 1 k-point for the optics, 79 empty bands): 31 s on 16 vCPUs (AMD EPYC).", "Together these used 53 vCPU-minutes."]}}